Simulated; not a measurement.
{"formula": "LaRhO3", "space_group": "Imma", "property": "effective masses", "method": {"name": "r²SCAN without spin–orbit coupling or phonons, as the bare bands' conductivity masses, averaged over each edge's carriers at 300 K", "program": "The DFT code and BoltzTraP2 26.3.1", "known_error": "We have no test on the edges of a gap that may lie between d levels, whose masses depend strongly on the functional."}, "notes": ["A carrier's mass is the harmonic mean over directions.", "The distance to the next band is the least at one k-point, among the states within 0.1 eV of the edge.", "Coordinates of k are in the reciprocal axes of the conventional cell."], "caution": "Some of these results are doubtful; see the notes after them.", "structure": {"cell": {"a": 5.487, "b": 7.934, "c": 5.729}, "sites": [["La", "4e", 0, 0.25, 0.4897], ["Rh", "4a", 0, 0, 0], ["O", "4e", 0, 0.25, 0.9008], ["O", "8g", 0.25, 0.0609, 0.25]], "relaxed_in": "r²SCAN", "starting_structure": "a calculated one from the Alexandria database"}, "values": {"electron_mass_mₑ": 1.5, "electron_masses_by_direction_mₑ": {"along c": 1.1, "along a": 1.6, "along b": 2.3}, "electron_density_of_states_mass_mₑ": 4.1, "effective_density_of_conduction_states_at_300_K_per_cm3": 2.1e+20, "conduction_bottom_at": "Γ", "distance_to_the_next_conduction_band_eV": 0.13, "hole_mass_mₑ": 2.2, "hole_masses_by_direction_mₑ": {"along c": 1.3, "along a": 1.9, "along b": 18}, "hole_density_of_states_mass_mₑ": 4.1, "effective_density_of_valence_states_at_300_K_per_cm3": 2.1e+20, "valence_top_at": "near k = (0, 0.24, 0)", "distance_to_the_next_valence_band_eV": 0.22}, "ground_state": {"method": "r²SCAN", "program": "dft", "energy_above_hull_meV_per_atom": 27, "magnetic_order": "none"}, "notes_on_the_results": {"notes": ["The valence band comes within 0.02 eV of its top at Γ too.", "The gap of these bands, 0.72 eV, is well under HSE06's with spin–orbit coupling, 2.08, but HSE06 can overstate the gaps of such compounds, so either may be the nearer.", "The remaining notes are on the crystal's structure and ground state.", "The crystal's relaxation began in space group C2/c with 20 atoms in the primitive cell, and ended within 0.03 Å of the higher symmetry of space group Imma.", "The crystal lies 27 meV per atom above another structure of this formula, a measured one (COD 4511446) in space group Pnma.", "In our tests on compounds of Rh, Ir, Pd, Pt or Au with oxygen or a halogen, so narrow a gap in r²SCAN was typically 45 to 65% narrower than HSE06's, which may itself be too wide."]}, "run_times": {"this_property": ["r²SCAN single point with band energies, 3 runs (10 atoms, 192 k-points): from 9 s (bands at 21 k-points) to 12 s (bands at 77 k-points) on 4 vCPUs (AMD EPYC), summing to 30 s.", "r²SCAN single point with band energies, 4 runs (10 atoms, 192 k-points): from 10 s (bands at 320 k-points) to 12 s (bands at 285 k-points) on 16 vCPUs (AMD EPYC), summing to 43 s.", "BoltzTraP2, band interpolation and Boltzmann transport (10 atoms, 5 bands, 607 irreducible k-points): 38 s on 4 vCPUs (AMD EPYC).", "Together these used 16 vCPU-minutes."]}}